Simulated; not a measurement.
{"formula": "La2CrIr3As4", "space_group": "P-4m2", "property": "altermagnetism and spin splitting", "method": {"name": "r²SCAN", "program": "dft", "known_error": "Its classing of a given order agreed with a second analysis for all 137 antiferromagnets in our tests, so it is as sure as the calculated order and structure."}, "notes": ["The values leave out spin–orbit coupling.", "The remaining notes are on the crystal's structure and ground state.", "r²SCAN puts the magnetic metals Cr, Fe and Co too low in energy beside many of their compounds, so one that has been made can seem unstable, most of all where that element is among its competing phases.", "r²SCAN can give a metal moments that are too large, or that the real one lacks, and can choose the wrong order."], "structure": {"cell": {"a": 4.339, "c": 10.087}, "sites": [["La", "2g", 0, 0.5, 0.2588], ["Cr", "1a", 0, 0, 0], ["Ir", "1b", 0.5, 0.5, 0], ["Ir", "2g", 0, 0.5, 0.6137], ["As", "1c", 0.5, 0.5, 0.5], ["As", "1d", 0, 0, 0.5], ["As", "2g", 0, 0.5, 0.862]], "relaxed_in": "r²SCAN", "starting_structure": "a calculated one from the Alexandria database"}, "values": {"is_altermagnet": false, "largest_spin_moment_within_a_sphere_μB": 3.15}, "ground_state": {"method": "r²SCAN", "program": "dft", "energy_above_hull_meV_per_atom": 82, "magnetic_order": "antiferromagnetic"}, "notes_on_the_results": {"notes": ["In the calculated order, spins are parallel out to 9.70 Å, and opposed in all of the Cr–Cr pairs at 10.09 Å and in all at 10.98 Å. The real crystal's pattern can be another.", "It isn't an altermagnet, since a translation takes one spin's atoms to the other's, which makes the two spins' bands the same at every k-point. None of the orders that were searched is one."]}}